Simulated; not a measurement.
{"formula": "InGaAs2", "space_group": "P-4m2", "property": "point defect", "of": {"defect": "interstitial As"}, "method": {"name": "r²SCAN+rVV10 supercell at one k-point, searched from several starting structures in PBEsol, corrected for its size, and set against HSE06's band edges", "program": "VASP 6.6.1, with our DFT code for the band edges and the permittivity, and pydefect 0.10.1 for the correction", "known_error": "This sort of defect wasn't checked systematically, but donors' levels deeper than 0.1 eV were 0.4 eV from measured ones on average, and anion vacancies' 0.6 eV; formation energies were 0.5 eV off for Schottky and Frenkel pairs, nearly all in halides, and a like calculation of neutral oxygen vacancies was 0.8 eV off."}, "notes": ["Each charge's spin was chosen in PBEsol, at a k-point that splits degenerate levels, so a higher one may be the true one. Only its likeliest places were calculated, so a lower one may have been missed. Only the nearest neighbours are listed, so longer bonds may be left out."], "caution": "Some of these results are doubtful; see the notes after them.", "values": {"host_band_gap_eV": 0.7, "stable_charges": [1, 0], "transition_levels": [{"charges": "+1/0", "above_valence_band_eV": 0.54, "below_conduction_band_eV": 0.17}], "formation_energy_with_fermi_level_at_valence_band_top_eV": {"+3": 2.72, "+2": 2.88, "+1": 2.12, "0": 2.65, "-1": 3.5}, "formation_energy_with_fermi_level_in_mid_gap_eV": 2.47, "growth_for_these_energies": {"favours_the_defect": "most", "chemical_potentials_from_elements_at_0_K_eV": {"As": 0.0}, "in_equilibrium_with": ["the phases into which the crystal would decompose, in its place", "elemental As"]}, "opposite_growth": {"chemical_potentials_from_elements_at_0_K_eV": {"As": -0.72}, "in_equilibrium_with": ["the phases into which the crystal would decompose, in its place", "elemental In", "solid GaAs from the Materials Project"], "adds_to_formation_energy_eV": 0.72}, "unpaired_electrons": {"+1": 0, "0": 1}, "capture_of_a_carrier": {"charge_before": 0, "captures": "hole", "zero_phonon_line_eV": 0.53, "relaxation_energy_eV": 0.55, "mean_phonon_energy_meV": null, "huang_rhys_factor": null, "classical_barrier_to_nonradiative_capture_eV": null, "emission_peak_if_radiative_eV": null, "emission_width_at_300_K_eV": null}}, "structure": {"cell": {"a": 4.136, "c": 5.898}, "sites": [["In", "1a", 0, 0, 0], ["Ga", "1c", 0.5, 0.5, 0.5], ["As", "2g", 0, 0.5, 0.2702]], "relaxed_in": "r²SCAN+rVV10", "starting_structure": "a calculated one from the Materials Project"}, "ground_state": {"method": "r²SCAN+rVV10", "program": "our DFT code", "energy_above_hull_meV_per_atom": 23, "magnetic_order": "none"}, "notes_on_the_results": {"notes": ["Charges from +3 to −3 were calculated, in a supercell of 48 atoms whose images lie 11.0 Å apart. There, at one mean-value k-point, away from Γ, VASP relaxed 24 defect structures with PBEsol, and then, with r²SCAN+rVV10, the best at each charge that the defect held. A relaxation stops, often at its first step in the second functional, once it is predicted to gain under 4 meV more in the first or 8 meV in the second, and that gain is counted. One that runs out of steps may have up to 50 meV left. The size correction (after Kumagai and Oba) uses a static permittivity of 14.7 to 15.3 by axis. Across a direct gap of only 0.37 eV that permittivity may be too large, and so the correction too small.", "Aligned by the mean electrostatic potential, HSE06's valence-band top lies 0.15 eV below r²SCAN+rVV10's, and its conduction-band bottom 0.21 eV above r²SCAN+rVV10's, whose gap is 0.34 eV with the supercell's settings. Unless it is said below, a deep level stays put while those edges move, so its depth changes by that edge's shift.", "No negative state was found to be stable in the gap (though the crossing (0/−1) lies only 0.14 eV inside the conduction band).", "At a charge of 0, with one unpaired electron and 66% of the atoms' spin on two As, it has 1 Ga at 2.38 Å, 1 As at 2.43 Å and 2 In at 2.79 Å, and one As atom has moved 1.3 Å away from it. At a charge of +1, it has 1 Ga at 2.33 Å and 2 As at 2.42 to 2.45 Å, and one Ga atom has moved 1.0 Å away from it.", "At a charge of +3 it or the atoms near it can rearrange, but the best such structure that was found misses being stable by 0.61 eV where it comes nearest: it has 4 As at 2.51 to 2.54 Å.", "These energies put the crystal 23 meV per atom above its competing phases of other formulas, which is within the functional's error, so it is taken as level with them, which narrows the chemical potentials' range or fixes them.", "At a charge of 0 the defect can capture a hole from the valence-band top, which frees 0.53 eV. The atoms then rearrange, by 27.6 amu^½ Å in mass-weighted distance, and give 0.55 eV to phonons, which is more than that, so it gives off no light. Of that relaxation, 0.04 eV is the correction for the cell's size, mostly for the ions' polarisation beyond it. The motion and its forces are only those within the cell. An atom moves by 1.5 Å or more, so that distance is too long if a like site lies nearer. By the forces that set off that motion, the phonons' mean energy is 10 meV, and so the Huang–Rhys factor is 55. The two states' parabolas cross 0.00 eV up, which is the classical barrier to capture without light. Any error in HSE06's gap passes into these energies. One pair of parabolas doesn't describe so long a move, so the phonons' energy, the Huang–Rhys factor and the barrier can't be trusted. In our tests in GaN, this method's emission peaks were 0.15 to 0.9 eV too low.", "These numbers aren't settled, and are only for information. With the Fermi level at the valence-band top, the formation energy came out at 8.31 eV at a charge of −3.", "With the Fermi level at the valence-band top, the formation energy is 6.41 eV at a charge of −2. By these runs that charge is never stable, and in a larger cell the defect may not keep it.", "The remaining notes are on the crystal's structure and ground state.", "Another structure of this formula, one from Alexandria in space group I-42d, lies 15 meV per atom below the crystal.", "In r²SCAN+rVV10, a gap as narrow as this crystal's is often half the real one, or less."]}, "run_times": {"this_property": ["Our DFT code, r²SCAN single point, 2 runs (4 atoms): 5 s (96 k-points) and 10 s (392 k-points) on 4 vCPUs (AMD EPYC).", "Our DFT code, r²SCAN single point with band energies, 4 runs (4 atoms): from 6 s (216 k-points, bands at 3 k-points) to 14 s (216 k-points, bands at 138 k-points) on 4 vCPUs (AMD EPYC), summing to 34 s.", "Our DFT code, HSE06 single point with band energies (4 atoms, 245 k-points, bands at 1 k-point): 33 s on 16 vCPUs (AMD EPYC).", "Our DFT code, r²SCAN DFPT Γ-point phonons, permittivity and Born charges with their ground state (4 atoms, 392 k-points, further k-points of its own for the field's response): 38 s on 16 vCPUs (AMD EPYC).", "pydefect, finite-size charge corrections, 30 runs: 1 to 3 s each on 4 vCPUs, summing to 76 s.", "Its runs, timed or not, include those on the perfect crystal, and any on an element, but not those behind its hull of competing phases."]}}